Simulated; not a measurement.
{"material": "RuB₂ on GaN(10-10)", "family": "contacts to nitride semiconductors", "design": {"semiconductor": "GaN", "face": "(10-10)", "contact": "RuB2"}, "name": "RuB₂ on GaN(10-10)", "semiconductor": "GaN", "semiconductor_face": "(10-10)", "contact": "RuB2", "contact_structure": "relaxed from COD 1510818", "contact_space_group": "Pmmn", "spin": "none, so any magnetic order is left out", "terminating_element": null, "segregated_element": null, "method": "Periodic cells of alternating semiconductor and contact, each with two interfaces and its own orientation of the contact, which takes the strain. The learned potential PET-MAD chose each cell's endings and arrangement. Our DFT code then relaxed all but the semiconductor's middle in r²SCAN (PAW, 480 eV). A barrier joins r²SCAN's Fermi level to the bulk's HSE06 band edges through the electrostatic potential in that middle, with spin–orbit coupling in the valence edge. It and the interface energy are means of the cell's two interfaces. The interface energy is against the bulk semiconductor and the strained contact, whose strain energy is the learned potential's, at the chemical potentials given, which are in the middle of any range that is left free, and against the pure element for any added atoms. That with no reservoir has each cell at the potentials that favour it least, of those that the two crystals allow. A relaxation has settled once its forces are under 0.12 eV/Å and the next step promises under 0.03 eV, or once they are under 0.35 eV/Å and two steps have gained under 0.03 eV.", "check_against_measurements": {"summary": "This method failed its comparison with measurements on such contacts. Against published electron barriers of 13 contacts on GaN and AlN, it was 1.16 eV off (root mean square), though studies of n-type and p-type layers differ by more than that among themselves. Within one study, the difference between two contacts was 1.00 eV off, which is worse than the 0.42 eV of predicting none. AlGaN₂, BN, most compounds and interface energies are unchecked. That comparison came before the search was made to favour stoichiometric faces, and a rerun of most of its cases was still worse than predicting none. The calculated gaps of GaN and AlN are 3.15 and 5.61 eV, against a measured 3.43 (Liu et al., MRS Proceedings) and 6.02 (Physical Review B 82, 075208, 2010). So these values are this method's, and aren't known to be a real contact's.", "properties": {}}, "notes": ["every interface is clean and at 0 K; the search lets the outer 3 to 4 Å of each crystal mix, which for a reactive metal can take up most or all of the contact, as that may be only 11 Å thick", "the search is short and can miss the lowest arrangement, and the barriers have no image lowering or band bending", "the k-mesh is shifted to leave out the zone's centre, so states at a band's very edge aren't sampled; a negative barrier means that the Fermi level lies in the band, and its size is rough", "VASP supplied the band edges' small steps from the k-mesh to the true extrema, and the spin–orbit shift", "in choosing the cells, any more or less N than a stoichiometric face has was priced at whichever end of the semiconductor's range of chemical potentials favours it least"], "caution": "Some of these results are doubtful; see the notes after them.", "electron_barrier_eV": 0.65, "hole_barrier_eV": 2.5, "hse06_band_gap_eV": 3.15, "interface_energy_J_per_m2": 1.66, "interface_energy_with_no_reservoir_J_per_m2": 1.82, "values_are": "means over the cells", "cells_without_a_result": 0, "barrier_standard_error_eV": 0.32, "barrier_standard_error_is": "from these cells' scatter", "chemical_potentials_against_the_elements_eV": {"Ga": -0.65, "N": -0.65, "Ru": -0.47, "B": -0.23}, "cells": [{"contact_face": "(101)", "contact_strains_percent": [4.9, 3.0], "area_angstrom2": 49.7, "formula": "B41Ga53N54Ru20", "electron_barrier_eV": 0.33, "hole_barrier_eV": 2.83, "interface_energy_J_per_m2": 1.36, "rough_electron_barriers_at_the_semiconductors_upper_and_lower_faces_from_the_field_in_its_middle_eV": [0.08, 0.58], "k_mesh": [6, 4, 1], "largest_force_eV_per_angstrom": 0.149, "relaxation_settled": true, "thickest_mixed_layer_angstrom": 0.6, "contact_atoms": 61, "contact_atoms_over_3.6_angstrom_from_the_semiconductors": 28, "structure_from_the_learned_potential": {"lattice_angstrom": [[0.0, 5.194, 0.0], [-9.565, 0.0, 0.0], [1.128, 0.854, 36.404]], "species": ["B", "B", "B", "B", "B", "B", "B", "B", "Ru", "Ru", "Ru", "Ru", "B", "B", "B", "B", "Ga", "Ga", "N", "N", "N", "B", "N", "Ga", "N", "N", "Ga", "Ga", "Ga", "N", "N", "Ga", "Ga", "N", "N", "Ga", "N", "Ga", "N", "Ga", "N", "N", "N", "Ga", "Ga", "Ga", "Ga", "N", "Ga", "N", "Ga", "N", "Ga", "N", "Ga", "N", "Ga", "N", "Ga", "N", "Ga", "N", "Ga", "N", "Ga", "N", "Ga", "N", "Ga", "N", "Ga", "N", "Ga", "N", "Ga", "N", "Ga", "N", "Ga", "N", "Ga", "N", "Ga", "N", "Ga", "N", "Ga", "N", "Ga", "N", "Ga", "N", "Ga", "N", "Ga", "Ga", "Ga", "N", "N", "N", "Ga", "Ga", "N", "N", "N", "Ga", "N", "N", "Ga", "Ga", "Ga", "N", "Ga", "N", "Ga", "Ga", "N", "N", "N", "N", "N", "Ga", "Ga", "Ga", "B", "B", "B", "B", "Ru", "Ru", "Ru", "Ru", "B", "B", "B", "B", "B", "B", "B", "B", "Ru", "Ru", "Ru", "Ru", "B", "B", "B", "B", "B", "B", "B", "B", "Ru", "Ru", "Ru", "Ru", "B", "B", "B", "B", "B", "B", "B", "B", "Ru", "Ru", "Ru", "Ru"], "cartesian_positions_angstrom": [[-1.247, 2.317, -15.049], [-8.957, 2.323, -15.029], [-4.194, 2.296, -14.97], [-6.074, 2.303, -14.943], [-1.753, 0.464, -14.579], [-8.453, 0.53, -14.485], [-3.687, 0.417, -14.451], [-6.583, 0.494, -14.371], [-0.319, 4.117, -14.076], [-5.102, 4.02, -13.981], [-2.655, 2.028, -13.481], [-7.589, 2.214, -13.397], [-1.24, 0.399, -12.76], [-8.91, 0.43, -12.69], [-3.846, 0.268, -12.585], [-6.406, 0.321, -12.554], [-0.605, 2.637, -12.086], [-5.098, 2.651, -11.98], [-2.488, 0.362, -11.97], [-7.724, 5.0, -11.868], [-5.098, 0.637, -11.815], [-7.81, 3.457, -11.592], [-1.472, 3.178, -10.274], [-1.706, 5.126, -10.17], [-4.796, 3.225, -10.13], [-7.936, 3.243, -10.121], [-4.839, 5.17, -10.01], [-7.975, 0.047, -9.947], [-3.138, 2.558, -9.312], [-0.08, 0.629, -9.247], [-3.219, 0.611, -9.173], [-9.562, 2.58, -9.185], [-6.346, 2.589, -9.148], [-6.394, 0.656, -9.092], [-3.168, 3.216, -7.44], [-0.03, 5.183, -7.35], [-9.555, 3.228, -7.375], [-3.194, 5.175, -7.338], [-6.375, 3.238, -7.338], [-6.382, 5.187, -7.268], [-8.003, 0.636, -6.437], [-1.603, 0.633, -6.441], [-4.774, 0.635, -6.42], [-4.753, 2.591, -6.448], [-1.601, 2.59, -6.45], [-7.972, 2.591, -6.42], [-4.778, -0.003, -4.578], [-4.777, 3.236, -4.615], [-1.595, -0.001, -4.589], [-1.595, 3.235, -4.619], [-7.978, -0.0, -4.582], [-7.972, 3.239, -4.601], [-6.377, 2.599, -3.682], [-6.377, 0.642, -3.682], [-3.188, 2.599, -3.682], [-3.188, 0.642, -3.682], [0.0, 2.599, -3.682], [0.0, 0.642, -3.682], [-3.188, 0.002, -1.841], [-3.188, 3.239, -1.841], [0.0, 0.002, -1.841], [0.0, 3.239, -1.841], [-6.377, 0.002, -1.841], [-6.377, 3.239, -1.841], [-4.783, 2.599, -0.92], [-4.783, 0.642, -0.92], [-1.594, 2.599, -0.92], [-1.594, 0.642, -0.92], [-7.971, 2.599, -0.92], [-7.971, 0.642, -0.92], [-1.594, 0.002, 0.92], [-1.594, 3.239, 0.92], [-7.971, 0.002, 0.92], [-7.971, 3.239, 0.92], [-4.783, 0.002, 0.92], [-4.783, 3.239, 0.92], [-3.188, 2.599, 1.841], [-3.188, 0.642, 1.841], [0.0, 2.599, 1.841], [0.0, 0.642, 1.841], [-6.377, 2.599, 1.841], [-6.377, 0.642, 1.841], [0.0, 0.002, 3.682], [0.0, 3.239, 3.682], [-6.377, 0.002, 3.682], [-6.377, 3.239, 3.682], [-3.188, 0.002, 3.682], [-3.188, 3.239, 3.682], [-1.594, 2.597, 4.577], [-1.594, 0.644, 4.603], [-7.965, 2.598, 4.59], [-7.97, 0.642, 4.609], [-4.788, 2.598, 4.59], [-4.784, 0.642, 4.609], [-1.594, 5.197, 6.427], [-7.967, 5.193, 6.433], [-4.785, 5.193, 6.433], [-1.594, 3.242, 6.422], [-4.804, 3.237, 6.449], [-7.948, 3.237, 6.449], [-3.193, 2.596, 7.3], [-9.558, 2.596, 7.3], [-3.191, 0.644, 7.362], [-9.562, 0.644, 7.362], [-6.376, 0.63, 7.385], [-6.376, 2.587, 7.388], [-3.204, 3.255, 9.137], [-9.548, 3.255, 9.137], [-3.184, 5.197, 9.188], [-0.003, 5.197, 9.188], [-6.376, 5.163, 9.194], [-6.375, 3.209, 9.318], [-1.593, 2.655, 9.951], [-1.594, 0.684, 10.081], [-4.715, 2.567, 10.12], [-8.035, 2.567, 10.119], [-4.793, 0.604, 10.134], [-7.96, 0.605, 10.134], [-1.591, 2.951, 11.876], [-4.237, 3.21, 11.962], [-8.509, 3.212, 11.958], [-4.848, 0.106, 11.994], [-7.904, 0.104, 11.994], [-1.591, 0.866, 12.004], [-0.359, 3.35, 12.622], [-2.822, 3.349, 12.625], [-5.514, 3.184, 12.853], [-7.236, 3.186, 12.858], [-4.029, 1.712, 13.592], [-8.721, 1.716, 13.591], [-6.376, 4.926, 14.039], [-1.593, 4.944, 14.064], [-0.159, 3.392, 14.522], [-3.027, 3.388, 14.521], [-4.938, 3.362, 14.64], [-7.812, 3.366, 14.642], [-0.662, 1.524, 15.089], [-2.527, 1.518, 15.092], [-5.452, 1.513, 15.143], [-7.299, 1.515, 15.145], [-3.988, 5.173, 15.715], [-8.766, 5.186, 15.709], [-6.373, 3.103, 16.317], [-1.596, 3.082, 16.285], [-4.914, 1.55, 16.915], [-0.144, 1.563, 16.891], [-7.837, 1.557, 16.917], [-3.043, 1.554, 16.892], [-5.436, 4.935, 17.377], [-0.666, 4.935, 17.342], [-7.309, 4.942, 17.37], [-2.532, 4.924, 17.358], [-8.771, 3.405, 17.94], [-3.985, 3.378, 17.969], [-6.366, 1.314, 18.563], [-1.604, 1.299, 18.563], [-4.91, 4.959, 19.167], [-0.141, 4.964, 19.138], [-7.837, 4.967, 19.147], [-3.052, 4.952, 19.161], [-5.436, 3.15, 19.64], [-0.663, 3.144, 19.583], [-7.3, 3.168, 19.601], [-2.546, 3.127, 19.629], [-8.754, 1.63, 20.16], [-4.007, 1.6, 20.251], [-6.363, 4.748, 20.786], [-1.597, 4.68, 20.808]]}, "structure_relaxed_in_r2scan": {"lattice_angstrom": [[0.0, 5.194, 0.0], [-9.565, 0.0, 0.0], [1.037, 0.822, 36.411]], "species": ["B", "B", "B", "B", "B", "B", "B", "B", "Ru", "Ru", "Ru", "Ru", "B", "B", "B", "B", "Ga", "Ga", "N", "N", "N", "B", "N", "Ga", "N", "N", "Ga", "Ga", "Ga", "N", "N", "Ga", "Ga", "N", "N", "Ga", "N", "Ga", "N", "Ga", "N", "N", "N", "Ga", "Ga", "Ga", "Ga", "N", "Ga", "N", "Ga", "N", "Ga", "N", "Ga", "N", "Ga", "N", "Ga", "N", "Ga", "N", "Ga", "N", "Ga", "N", "Ga", "N", "Ga", "N", "Ga", "N", "Ga", "N", "Ga", "N", "Ga", "N", "Ga", "N", "Ga", "N", "Ga", "N", "Ga", "N", "Ga", "N", "Ga", "N", "Ga", "N", "Ga", "N", "Ga", "Ga", "Ga", "N", "N", "N", "Ga", "Ga", "N", "N", "N", "Ga", "N", "N", "Ga", "Ga", "Ga", "N", "Ga", "N", "Ga", "Ga", "N", "N", "N", "N", "N", "Ga", "Ga", "Ga", "B", "B", "B", "B", "Ru", "Ru", "Ru", "Ru", "B", "B", "B", "B", "B", "B", "B", "B", "Ru", "Ru", "Ru", "Ru", "B", "B", "B", "B", "B", "B", "B", "B", "Ru", "Ru", "Ru", "Ru", "B", "B", "B", "B", "B", "B", "B", "B", "Ru", "Ru", "Ru", "Ru"], "cartesian_positions_angstrom": [[-1.155, 2.324, -15.061], [-8.865, 2.328, -15.05], [-4.102, 2.294, -14.989], [-5.984, 2.297, -14.968], [-1.655, 0.477, -14.576], [-8.366, 0.55, -14.484], [-3.609, 0.434, -14.434], [-6.477, 0.504, -14.378], [-0.233, 4.125, -14.085], [-5.023, 4.044, -14.01], [-2.561, 2.056, -13.502], [-7.48, 2.222, -13.417], [-1.167, 0.381, -12.779], [-8.802, 0.438, -12.694], [-3.777, 0.267, -12.603], [-6.314, 0.337, -12.572], [-0.368, 2.486, -12.206], [-5.072, 2.682, -11.982], [-2.409, 0.372, -11.984], [-7.633, 4.983, -11.854], [-5.008, 0.673, -11.809], [-7.73, 3.444, -11.572], [-1.49, 3.202, -10.225], [-1.7, 5.129, -10.181], [-4.79, 3.257, -10.108], [-7.93, 3.27, -10.103], [-4.812, 5.2, -10.024], [-7.952, 0.069, -9.955], [-3.12, 2.581, -9.319], [-0.063, 0.643, -9.246], [-3.204, 0.634, -9.158], [-9.577, 2.598, -9.205], [-6.331, 2.609, -9.148], [-6.373, 0.679, -9.082], [-3.167, 3.228, -7.413], [-0.019, 5.194, -7.372], [-9.546, 3.238, -7.366], [-3.185, 5.186, -7.349], [-6.371, 3.251, -7.322], [-6.372, 5.201, -7.279], [-7.995, 0.645, -6.428], [-1.59, 0.641, -6.436], [-4.766, 0.644, -6.408], [-4.748, 2.599, -6.452], [-1.594, 2.598, -6.459], [-7.97, 2.6, -6.427], [-4.778, -0.002, -4.587], [-4.777, 3.237, -4.602], [-1.593, -0.0, -4.602], [-1.593, 3.236, -4.608], [-7.978, 0.001, -4.593], [-7.971, 3.24, -4.59], [-6.377, 2.599, -3.682], [-6.377, 0.642, -3.682], [-3.188, 2.599, -3.682], [-3.188, 0.642, -3.682], [0.0, 2.599, -3.682], [0.0, 0.642, -3.682], [-3.188, 0.002, -1.841], [-3.188, 3.239, -1.841], [0.0, 0.002, -1.841], [0.0, 3.239, -1.841], [-6.377, 0.002, -1.841], [-6.377, 3.239, -1.841], [-4.783, 2.599, -0.92], [-4.783, 0.642, -0.92], [-1.594, 2.599, -0.92], [-1.594, 0.642, -0.92], [-7.971, 2.599, -0.92], [-7.971, 0.642, -0.92], [-1.594, 0.002, 0.92], [-1.594, 3.239, 0.92], [-7.971, 0.002, 0.92], [-7.971, 3.239, 0.92], [-4.783, 0.002, 0.92], [-4.783, 3.239, 0.92], [-3.188, 2.599, 1.841], [-3.188, 0.642, 1.841], [0.0, 2.599, 1.841], [0.0, 0.642, 1.841], [-6.377, 2.599, 1.841], [-6.377, 0.642, 1.841], [0.0, 0.002, 3.682], [0.0, 3.239, 3.682], [-6.377, 0.002, 3.682], [-6.377, 3.239, 3.682], [-3.188, 0.002, 3.682], [-3.188, 3.239, 3.682], [-1.594, 2.597, 4.584], [-1.594, 0.644, 4.596], [-7.965, 2.598, 4.598], [-7.97, 0.642, 4.603], [-4.789, 2.598, 4.598], [-4.784, 0.642, 4.603], [-1.594, 5.198, 6.432], [-7.967, 5.193, 6.44], [-4.787, 5.193, 6.44], [-1.595, 3.243, 6.414], [-4.805, 3.237, 6.444], [-7.949, 3.236, 6.444], [-3.194, 2.598, 7.311], [-9.56, 2.598, 7.31], [-3.191, 0.645, 7.349], [-9.563, 0.646, 7.349], [-6.377, 0.632, 7.374], [-6.377, 2.59, 7.404], [-3.204, 3.26, 9.126], [-9.55, 3.261, 9.126], [-3.185, 5.205, 9.197], [-0.003, 5.206, 9.197], [-6.377, 5.173, 9.208], [-6.377, 3.214, 9.303], [-1.594, 2.659, 9.96], [-1.594, 0.692, 10.072], [-4.714, 2.572, 10.137], [-8.041, 2.574, 10.138], [-4.791, 0.618, 10.119], [-7.963, 0.62, 10.119], [-1.596, 2.966, 11.871], [-4.235, 3.216, 11.954], [-8.517, 3.22, 11.954], [-4.819, 0.092, 12.0], [-7.935, 0.094, 12.0], [-1.593, 0.88, 12.028], [-0.376, 3.377, 12.642], [-2.813, 3.376, 12.644], [-5.52, 3.17, 12.845], [-7.232, 3.172, 12.845], [-4.015, 1.697, 13.584], [-8.738, 1.702, 13.582], [-6.377, 4.914, 13.997], [-1.592, 4.918, 14.059], [-0.16, 3.368, 14.527], [-3.026, 3.364, 14.527], [-4.94, 3.346, 14.625], [-7.813, 3.35, 14.626], [-0.661, 1.514, 15.089], [-2.527, 1.512, 15.09], [-5.45, 1.498, 15.118], [-7.302, 1.502, 15.117], [-3.982, 5.156, 15.727], [-8.771, 5.168, 15.72], [-6.373, 3.074, 16.306], [-1.595, 3.063, 16.282], [-4.914, 1.528, 16.908], [-0.145, 1.542, 16.898], [-7.837, 1.535, 16.909], [-3.044, 1.535, 16.897], [-5.431, 4.912, 17.369], [-0.663, 4.914, 17.349], [-7.312, 4.92, 17.36], [-2.536, 4.905, 17.36], [-8.77, 3.388, 17.929], [-3.983, 3.365, 17.956], [-6.366, 1.288, 18.549], [-1.604, 1.275, 18.562], [-4.915, 4.932, 19.155], [-0.146, 4.934, 19.134], [-7.828, 4.941, 19.14], [-3.048, 4.926, 19.157], [-5.436, 3.121, 19.622], [-0.66, 3.109, 19.574], [-7.299, 3.137, 19.583], [-2.547, 3.096, 19.616], [-8.755, 1.6, 20.154], [-4.004, 1.574, 20.235], [-6.368, 4.719, 20.778], [-1.596, 4.644, 20.808]]}}, {"contact_face": "(111)", "contact_strains_percent": [-0.1, -3.4], "area_angstrom2": 49.7, "formula": "B50Ga48N49Ru24", "electron_barrier_eV": 0.97, "hole_barrier_eV": 2.18, "interface_energy_J_per_m2": 1.95, "rough_electron_barriers_at_the_semiconductors_upper_and_lower_faces_from_the_field_in_its_middle_eV": [1.07, 0.88], "k_mesh": [4, 4, 1], "largest_force_eV_per_angstrom": 0.075, "relaxation_settled": true, "thickest_mixed_layer_angstrom": 0.4, "contact_atoms": 74, "contact_atoms_over_3.6_angstrom_from_the_semiconductors": 47, "structure_from_the_learned_potential": {"lattice_angstrom": [[3.188, 5.194, 0.0], [-6.377, 5.194, 0.0], [1.073, -4.395, 36.059]], "species": ["Ru", "Ru", "B", "B", "B", "B", "B", "B", "Ru", "Ru", "B", "B", "Ru", "Ru", "B", "B", "N", "B", "B", "B", "Ga", "Ga", "N", "N", "Ga", "N", "N", "N", "Ga", "N", "Ga", "Ga", "Ga", "N", "Ga", "Ga", "N", "N", "N", "N", "N", "Ga", "Ga", "Ga", "Ga", "N", "Ga", "N", "Ga", "N", "Ga", "N", "Ga", "N", "Ga", "N", "Ga", "N", "Ga", "N", "Ga", "N", "Ga", "N", "Ga", "N", "Ga", "N", "Ga", "N", "Ga", "N", "Ga", "N", "Ga", "N", "Ga", "N", "Ga", "N", "Ga", "N", "Ga", "N", "Ga", "N", "Ga", "N", "Ga", "N", "Ga", "N", "Ga", "Ga", "N", "N", "Ga", "N", "N", "Ga", "Ga", "N", "N", "Ga", "Ga", "N", "N", "Ga", "Ga", "N", "N", "N", "N", "Ga", "Ga", "Ga", "B", "B", "B", "B", "B", "Ru", "Ru", "B", "B", "Ru", "Ru", "B", "B", "B", "B", "B", "B", "Ru", "Ru", "B", "B", "Ru", "Ru", "B", "B", "B", "B", "Ru", "Ru", "B", "B", "B", "B", "Ru", "Ru", "B", "B", "B", "B", "Ru", "Ru", "B", "B", "B", "B", "Ru", "Ru", "B", "B", "B", "B", "Ru", "Ru", "B", "B"], "cartesian_positions_angstrom": [[-0.046, 5.904, -14.623], [-4.794, 5.929, -14.559], [0.07, 2.274, -14.527], [-1.514, 7.481, -14.488], [-1.593, 4.578, -13.98], [-3.146, 9.796, -13.934], [0.096, 3.917, -13.677], [-4.657, 3.905, -13.609], [-1.584, 2.561, -13.244], [-3.161, 7.768, -13.119], [-1.632, 6.194, -13.136], [0.068, 1.116, -13.024], [1.63, 4.869, -12.628], [-3.163, 4.849, -12.504], [-4.739, 6.379, -12.318], [0.253, 6.372, -12.296], [-1.078, 6.488, -11.704], [1.746, 3.081, -11.495], [-1.738, 7.824, -11.472], [-1.911, 3.318, -11.392], [-4.741, 5.245, -10.32], [1.597, 5.215, -10.208], [-1.635, 8.422, -10.145], [1.576, 3.14, -10.073], [-1.574, 5.318, -10.064], [-1.611, 3.309, -10.026], [0.026, 0.59, -9.274], [-3.196, 5.832, -9.189], [-0.011, 2.519, -9.19], [0.048, 5.845, -9.166], [-3.211, 7.761, -9.138], [-0.048, 7.792, -9.129], [-3.176, 10.381, -7.385], [-0.007, 3.214, -7.381], [-3.192, 5.195, -7.341], [0.015, 5.173, -7.336], [-3.189, 8.43, -7.349], [-3.202, 3.242, -7.338], [1.61, 5.824, -6.453], [-4.788, 5.834, -6.449], [-1.588, 5.826, -6.442], [-4.791, 7.786, -6.426], [-1.594, 2.586, -6.428], [-1.601, 7.782, -6.41], [-1.594, 5.192, -4.587], [-1.594, 3.237, -4.608], [-4.785, 5.198, -4.592], [-1.596, 8.436, -4.599], [1.599, 5.196, -4.592], [1.592, 3.24, -4.607], [-3.188, 2.599, -3.682], [0.0, 5.836, -3.682], [-3.188, 7.792, -3.682], [-3.188, 5.836, -3.682], [0.0, 2.599, -3.682], [0.0, 0.642, -3.682], [0.0, 5.196, -1.841], [0.0, 3.239, -1.841], [-3.188, 5.196, -1.841], [-3.188, 3.239, -1.841], [0.0, 0.002, -1.841], [-3.188, 8.433, -1.841], [-1.594, 2.599, -0.92], [1.594, 5.836, -0.92], [-1.594, 7.792, -0.92], [-1.594, 5.836, -0.92], [1.594, 2.599, -0.92], [-4.783, 5.836, -0.92], [1.594, 5.196, 0.92], [1.594, 3.239, 0.92], [-1.594, 5.196, 0.92], [-1.594, 3.239, 0.92], [-4.783, 5.196, 0.92], [-1.594, 8.433, 0.92], [0.0, 2.599, 1.841], [0.0, 0.642, 1.841], [-3.188, 2.599, 1.841], [0.0, 5.836, 1.841], [-3.188, 7.792, 1.841], [-3.188, 5.836, 1.841], [0.0, 0.002, 3.682], [-3.188, 8.433, 3.682], [0.0, 5.196, 3.682], [0.0, 3.239, 3.682], [-3.188, 5.196, 3.682], [-3.188, 3.239, 3.682], [1.593, 2.608, 4.606], [-4.788, 5.845, 4.598], [-1.589, 2.589, 4.583], [1.592, 5.826, 4.624], [-1.596, 7.797, 4.587], [-1.588, 5.842, 4.589], [-1.582, 5.185, 6.403], [-4.794, 5.21, 6.424], [-1.583, 3.231, 6.419], [-1.592, 8.447, 6.426], [1.591, 5.193, 6.47], [1.586, 3.24, 6.47], [-3.174, 5.869, 7.28], [0.006, 7.772, 7.302], [-3.173, 7.82, 7.361], [-0.022, 5.815, 7.404], [0.0, 0.644, 7.404], [-0.016, 2.601, 7.38], [-3.139, 5.192, 9.049], [-3.145, 3.252, 9.09], [-3.159, 8.451, 9.222], [-3.156, 10.382, 9.241], [-0.08, 5.18, 9.252], [-0.054, 3.23, 9.252], [-4.692, 5.842, 10.048], [1.581, 5.834, 10.142], [-1.683, 5.903, 10.164], [-1.517, 7.934, 10.168], [-4.768, 7.857, 10.173], [-1.667, 2.65, 10.196], [-4.106, 5.446, 11.343], [1.33, 5.374, 11.482], [-2.228, 5.751, 11.575], [-3.638, 7.016, 12.283], [-2.05, 2.114, 12.318], [-3.638, 3.588, 12.348], [1.247, 3.529, 12.464], [-2.004, 7.323, 12.865], [-0.438, 2.143, 12.938], [-0.417, 5.881, 13.036], [-5.297, 5.844, 13.141], [-2.042, 4.526, 13.484], [2.688, 4.488, 13.572], [-0.388, 3.83, 13.777], [-2.002, 8.99, 13.78], [-2.056, 6.114, 14.394], [-0.526, 0.936, 14.417], [-3.534, 7.643, 14.438], [-1.976, 2.535, 14.451], [-5.182, 6.306, 15.157], [-0.38, 6.31, 15.126], [-3.657, 4.73, 15.149], [1.116, 4.731, 15.17], [-0.487, 3.425, 15.678], [-2.08, 8.609, 15.664], [1.208, 2.73, 15.969], [-0.392, 7.932, 15.969], [-0.409, 1.428, 16.545], [-1.993, 6.614, 16.524], [-5.272, 5.036, 16.529], [-0.488, 5.047, 16.535], [-3.598, 5.228, 17.26], [1.184, 5.228, 17.273], [-2.09, 3.66, 17.262], [-3.679, 8.842, 17.264], [1.088, 2.346, 17.823], [-0.505, 7.54, 17.813], [-3.592, 6.849, 18.093], [-2.006, 1.664, 18.104], [-5.2, 5.545, 18.655], [-0.422, 5.55, 18.656], [-3.69, 3.97, 18.654], [1.086, 3.965, 18.656], [-2.018, 4.159, 19.393], [-3.616, 9.348, 19.376], [-0.522, 2.591, 19.389], [-2.095, 7.769, 19.379], [-3.7, 6.456, 19.945], [1.061, 6.476, 19.954], [-2.009, 5.782, 20.257], [-0.443, 0.584, 20.219], [-3.621, 4.462, 20.772], [1.146, 4.472, 20.755], [-2.11, 2.9, 20.791], [-3.711, 8.066, 20.723]]}, "structure_relaxed_in_r2scan": {"lattice_angstrom": [[3.188, 5.194, 0.0], [-6.377, 5.194, 0.0], [0.872, -4.52, 36.039]], "species": ["Ru", "Ru", "B", "B", "B", "B", "B", "B", "Ru", "Ru", "B", "B", "Ru", "Ru", "B", "B", "N", "B", "B", "B", "Ga", "Ga", "N", "N", "Ga", "N", "N", "N", "Ga", "N", "Ga", "Ga", "Ga", "N", "Ga", "Ga", "N", "N", "N", "N", "N", "Ga", "Ga", "Ga", "Ga", "N", "Ga", "N", "Ga", "N", "Ga", "N", "Ga", "N", "Ga", "N", "Ga", "N", "Ga", "N", "Ga", "N", "Ga", "N", "Ga", "N", "Ga", "N", "Ga", "N", "Ga", "N", "Ga", "N", "Ga", "N", "Ga", "N", "Ga", "N", "Ga", "N", "Ga", "N", "Ga", "N", "Ga", "N", "Ga", "N", "Ga", "N", "Ga", "Ga", "N", "N", "Ga", "N", "N", "Ga", "Ga", "N", "N", "Ga", "Ga", "N", "N", "Ga", "Ga", "N", "N", "N", "N", "Ga", "Ga", "Ga", "B", "B", "B", "B", "B", "Ru", "Ru", "B", "B", "Ru", "Ru", "B", "B", "B", "B", "B", "B", "Ru", "Ru", "B", "B", "Ru", "Ru", "B", "B", "B", "B", "Ru", "Ru", "B", "B", "B", "B", "Ru", "Ru", "B", "B", "B", "B", "Ru", "Ru", "B", "B", "B", "B", "Ru", "Ru", "B", "B", "B", "B", "Ru", "Ru", "B", "B"], "cartesian_positions_angstrom": [[0.154, 6.036, -14.62], [-4.594, 6.076, -14.545], [0.273, 2.409, -14.518], [-1.31, 7.62, -14.467], [-1.408, 4.712, -13.941], [-2.952, 9.926, -13.937], [0.287, 4.021, -13.634], [-4.477, 4.052, -13.611], [-1.39, 2.67, -13.234], [-2.998, 7.909, -13.114], [-1.434, 6.349, -13.111], [0.27, 1.288, -12.994], [1.795, 5.003, -12.655], [-2.96, 4.965, -12.487], [-4.55, 6.476, -12.283], [0.509, 6.506, -12.126], [-0.878, 6.619, -11.713], [1.722, 3.144, -11.582], [-1.686, 7.837, -11.44], [-1.968, 3.385, -11.358], [-4.726, 5.251, -10.353], [1.56, 5.235, -10.207], [-1.654, 8.425, -10.106], [1.539, 3.19, -10.127], [-1.655, 5.319, -10.115], [-1.662, 3.267, -9.987], [0.013, 0.597, -9.272], [-3.233, 5.854, -9.146], [-0.027, 2.524, -9.218], [-0.021, 5.827, -9.164], [-3.257, 7.786, -9.161], [-0.086, 7.774, -9.105], [-3.187, 10.39, -7.404], [-0.018, 3.208, -7.382], [-3.21, 5.197, -7.335], [-0.012, 5.165, -7.353], [-3.209, 8.436, -7.35], [-3.22, 3.24, -7.311], [1.591, 5.821, -6.456], [-4.806, 5.834, -6.434], [-1.603, 5.824, -6.429], [-4.805, 7.786, -6.434], [-1.605, 2.581, -6.436], [-1.623, 7.779, -6.413], [-1.595, 5.19, -4.592], [-1.594, 3.233, -4.602], [-4.788, 5.197, -4.597], [-1.6, 8.435, -4.59], [1.597, 5.196, -4.606], [1.591, 3.239, -4.601], [-3.188, 2.599, -3.682], [0.0, 5.836, -3.682], [-3.188, 7.792, -3.682], [-3.188, 5.836, -3.682], [0.0, 2.599, -3.682], [0.0, 0.642, -3.682], [0.0, 5.196, -1.841], [0.0, 3.239, -1.841], [-3.188, 5.196, -1.841], [-3.188, 3.239, -1.841], [0.0, 0.002, -1.841], [-3.188, 8.433, -1.841], [-1.594, 2.599, -0.92], [1.594, 5.836, -0.92], [-1.594, 7.792, -0.92], [-1.594, 5.836, -0.92], [1.594, 2.599, -0.92], [-4.783, 5.836, -0.92], [1.594, 5.196, 0.92], [1.594, 3.239, 0.92], [-1.594, 5.196, 0.92], [-1.594, 3.239, 0.92], [-4.783, 5.196, 0.92], [-1.594, 8.433, 0.92], [0.0, 2.599, 1.841], [0.0, 0.642, 1.841], [-3.188, 2.599, 1.841], [0.0, 5.836, 1.841], [-3.188, 7.792, 1.841], [-3.188, 5.836, 1.841], [0.0, 0.002, 3.682], [-3.188, 8.433, 3.682], [0.0, 5.196, 3.682], [0.0, 3.239, 3.682], [-3.188, 5.196, 3.682], [-3.188, 3.239, 3.682], [1.593, 2.609, 4.615], [-4.787, 5.846, 4.59], [-1.588, 2.589, 4.59], [1.593, 5.826, 4.617], [-1.595, 7.796, 4.593], [-1.587, 5.841, 4.584], [-1.572, 5.183, 6.406], [-4.786, 5.208, 6.423], [-1.575, 3.23, 6.415], [-1.583, 8.446, 6.42], [1.599, 5.194, 6.473], [1.596, 3.242, 6.468], [-3.167, 5.868, 7.27], [0.014, 7.776, 7.316], [-3.161, 7.819, 7.371], [-0.012, 5.818, 7.398], [0.012, 0.649, 7.389], [-0.007, 2.606, 7.394], [-3.125, 5.193, 9.048], [-3.129, 3.256, 9.094], [-3.13, 8.457, 9.207], [-3.133, 10.383, 9.228], [-0.06, 5.182, 9.256], [-0.037, 3.233, 9.249], [-4.67, 5.854, 10.042], [1.606, 5.812, 10.131], [-1.668, 5.899, 10.155], [-1.499, 7.951, 10.206], [-4.735, 7.89, 10.202], [-1.646, 2.637, 10.214], [-4.101, 5.442, 11.346], [1.377, 5.366, 11.493], [-2.194, 5.736, 11.569], [-3.723, 7.075, 12.279], [-2.092, 2.088, 12.303], [-3.687, 3.621, 12.375], [1.214, 3.521, 12.5], [-2.064, 7.306, 12.824], [-0.499, 2.13, 12.945], [-0.477, 5.878, 13.024], [-5.348, 5.833, 13.096], [-2.072, 4.495, 13.495], [2.646, 4.48, 13.572], [-0.419, 3.818, 13.807], [-2.038, 8.974, 13.782], [-2.103, 6.114, 14.392], [-0.571, 0.933, 14.418], [-3.566, 7.633, 14.457], [-2.022, 2.52, 14.468], [-5.232, 6.309, 15.13], [-0.428, 6.309, 15.122], [-3.713, 4.737, 15.124], [1.077, 4.746, 15.17], [-0.511, 3.419, 15.673], [-2.112, 8.602, 15.659], [1.168, 2.73, 15.96], [-0.435, 7.937, 15.968], [-0.441, 1.421, 16.557], [-2.016, 6.605, 16.547], [-5.307, 5.04, 16.523], [-0.519, 5.047, 16.544], [-3.634, 5.231, 17.246], [1.156, 5.231, 17.268], [-2.123, 3.671, 17.236], [-3.709, 8.85, 17.243], [1.069, 2.341, 17.811], [-0.524, 7.537, 17.808], [-3.623, 6.856, 18.096], [-2.035, 1.673, 18.106], [-5.221, 5.54, 18.655], [-0.44, 5.54, 18.665], [-3.709, 3.971, 18.656], [1.071, 3.962, 18.657], [-2.041, 4.166, 19.384], [-3.63, 9.356, 19.37], [-0.546, 2.603, 19.366], [-2.114, 7.777, 19.35], [-3.714, 6.46, 19.939], [1.054, 6.47, 19.952], [-2.024, 5.795, 20.258], [-0.458, 0.588, 20.233], [-3.631, 4.462, 20.778], [1.142, 4.468, 20.75], [-2.112, 2.903, 20.793], [-3.712, 8.07, 20.743]]}}], "notes_on_the_results": {"notes": ["at electron barriers under 0.29 eV the Fermi level is inside r²SCAN's own conduction band, whose electrons may hold the barrier up", "the search could add or remove atoms at the chemical potentials given, as if from a reservoir, and the interface energy includes what that gained; had the two crystals been their only source, with pure elements left over, the same cells would give 1.82 J/m², or less if those elements reacted in turn"]}, "run_times": ["structure search with the learned potential PET-MAD, 4 runs (168 to 227 atoms): 926 to 1,229 s each on 16 vCPUs (AMD EPYC, Intel Xeon).", "r²SCAN relaxation in our DFT code, 2 runs (168 to 171 atoms): 418 to 893 s each on 16 vCPUs (AMD EPYC, Intel Xeon).", "r²SCAN single point in our DFT code (168 atoms): 1,459 s on 16 vCPUs (Intel Xeon).", "r²SCAN single point in our DFT code (171 atoms): 481 s on 16 vCPUs (Intel Xeon)."]}